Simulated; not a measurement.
{"material": "amorphous Ti₀.₆Nd₀.₄O₁.₈ on InGaP₂", "family": "amorphous insulators on silicon, germanium and other cubic channels", "design": {"channel": "InGaP2", "host": "Ti", "guest": "Nd", "share": 0.4, "nitrogen": 0}, "what": "one periodic stack of amorphous Ti₀.₆Nd₀.₄O₁.₈ and InGaP₂(001), with two interfaces", "formula": "Ga24In24Nd18Ti27O93P40", "method": "A stack is periodic, with two abrupt interfaces on InGaP₂(001), and has no native oxide, interlayer, hydrogen or fixed charge. Both of the channel's faces end in Ga and In. The insulator has just enough extra anions to take the electrons of the faces' cut bonds. The channel is an unstrained, ordered cell of eight atoms, and not a random alloy. The insulator was melted and quenched between the faces by the learned potential PET-MAD, with every mass set to 25 u, under restraints that keep the channel whole, its back bonds free of anions, the anions apart and the film unpolarised. Then r²SCAN relaxed it for up to about eight steps at one k-point, with the channel's inner planes held, and lined up the two sides by the potentials at their atoms. The insulator's edges are medians over 6 cells of the glass alone, which PET-MAD quenched and r²SCAN relaxed. They are from PBE0 with 1/ε∞ of exact exchange, in one snapshot of PET-MAD's zero-point and 300 K vibrations. The channel's edges are HSE06's at r²SCAN's lattice, with the valence edge raised as spin–orbit coupling raises r²SCAN's. The code is our DFT code, but for the channel's lattice and spin–orbit shift and the glass's ε∞, which are VASP's.", "check_against_measurements": {"summary": "This method failed its check, against internal photoemission from one group on 12 channels and photoemission from seven groups on silicon. Between channels, a change in the insulator's conduction edge over the channel's valence edge was 0.68 eV off (root mean square), where 0.5 was allowed and predicting no change gives 0.70. A change of insulator was 0.69 eV off for electrons, against 0.64, and 0.87 for holes, against 0.92. Without silica, both were about twice as far off as predicting no change. Against internal photoemission, the conduction edges of insulators other than silica lay 0.5 eV too low on silicon, on average, and 0.5 eV too high on germanium. Barriers for holes were 0.7 eV too high on average, and Al₂O₃'s and HfO₂'s on silicon 0.9 to 2.3 eV too high. Nine of the alloy channels weren't compared, SiGe among them. The channel's gap, which the barrier for electrons subtracts, is unchecked, as are the density, the permittivity and the bonds.", "properties": {}}, "known_limit": "Where our DFT code holds a lanthanide's 4f shell in the core, it uses pslibrary's PAW files with an added f projector. That projector was set by agreement with VASP, so a repeat in VASP isn't wholly independent.", "caveats": ["The potential feels no long-range field, and it sets where the ions near the interface end up, and so the interface's dipole. Melting eight pairs again in r²SCAN moved their mean barriers by up to 0.7 eV, and the standard errors leave that out.", "A stack has a gap if r²SCAN gives it over 0.3 eV at its one k-point. The others are averaged in, and the mean is unsound if they are the majority.", "The learned potential treated Nd as La. DFT has Nd with its 4f shell in the core, so the edges leave out any 4f levels.", "By our own rule, a cell is partly crystallised if its cations' strongest Bragg peak is over half a perfect crystal's. Glassy ones have 0.15 to 0.4 of it, and some lie between.", "The hybrid's gaps of these glasses can miss those of real films by about 2 eV either way. Silica's is 9.9 eV against a measured 8.9 (Afanas'ev and Stesmans, 2000)."], "this_stack": {"electron_barrier_ev": 0.96, "hole_barrier_ev": 2.338, "r2scan_gap_at_one_k_point_ev": 1.919}, "mean_of_all_stacks": {"electron_barrier_ev": 1.099, "hole_barrier_ev": 2.197, "percent_with_a_gap": 100.0}, "partly_crystallised": false, "strongest_bragg_peak_of_the_cations": 0.274, "mean_atom_of_the_channel_faces": {"bonds_to_insulator_anions": 2.188, "bonds_to_insulator_cations": 0.062, "bonds_along_the_face": 0.0, "share_with_under_four_bonds": 0.0}, "largest_force_left_ev_angstrom": 0.057, "quench_ps": 14.1, "structure_from_learned_potential": {"lattice_angstrom": [[11.355, 0.0, 0.0], [0.0, 11.355, 0.0], [0.0, 0.0, 31.592]], "sites_fractional": [["Ga", 0.0161, 0.0309, 0.4509], ["In", 0.2375, 0.251, 0.4463], ["Ga", 0.0426, 0.5364, 0.4511], ["In", 0.2763, 0.767, 0.4528], ["Ga", 0.4993, 0.0027, 0.4386], ["In", 0.721, 0.1875, 0.4566], ["Ga", 0.4725, 0.4737, 0.4444], ["In", 0.7805, 0.7972, 0.4554], ["P", 0.1107, 0.3853, 0.4031], ["P", 0.3814, 0.1342, 0.4016], ["P", 0.1198, 0.8818, 0.4105], ["P", 0.3889, 0.6298, 0.4033], ["P", 0.6202, 0.3602, 0.4112], ["P", 0.8862, 0.1334, 0.4047], ["P", 0.6246, 0.8714, 0.4022], ["P", 0.8915, 0.6386, 0.4122], ["Ga", 0.9987, 0.2565, 0.3593], ["In", 0.2485, 0.9996, 0.3598], ["Ga", 0.0034, 0.7553, 0.3622], ["In", 0.2521, 0.5037, 0.359], ["Ga", 0.5031, 0.2535, 0.3592], ["In", 0.7557, 0.0037, 0.3586], ["Ga", 0.505, 0.7498, 0.3586], ["In", 0.7531, 0.5019, 0.3647], ["P", 0.1144, 0.125, 0.3145], ["P", 0.3856, 0.375, 0.3145], ["P", 0.1144, 0.625, 0.3145], ["P", 0.3856, 0.875, 0.3145], ["P", 0.6144, 0.125, 0.3145], ["P", 0.8856, 0.375, 0.3145], ["P", 0.6144, 0.625, 0.3145], ["P", 0.8856, 0.875, 0.3145], ["Ga", 0.0, 0.0, 0.2696], ["In", 0.25, 0.25, 0.2696], ["Ga", 0.0, 0.5, 0.2696], ["In", 0.25, 0.75, 0.2696], ["Ga", 0.5, 0.0, 0.2696], ["In", 0.75, 0.25, 0.2696], ["Ga", 0.5, 0.5, 0.2696], ["In", 0.75, 0.75, 0.2696], ["P", 0.1144, 0.375, 0.2246], ["P", 0.3856, 0.125, 0.2246], ["P", 0.1144, 0.875, 0.2246], ["P", 0.3856, 0.625, 0.2246], ["P", 0.6144, 0.375, 0.2246], ["P", 0.8856, 0.125, 0.2246], ["P", 0.6144, 0.875, 0.2246], ["P", 0.8856, 0.625, 0.2246], ["Ga", 0.0, 0.25, 0.1797], ["In", 0.25, 0.0, 0.1797], ["Ga", 0.0, 0.75, 0.1797], ["In", 0.25, 0.5, 0.1797], ["Ga", 0.5, 0.25, 0.1797], ["In", 0.75, 0.0, 0.1797], ["Ga", 0.5, 0.75, 0.1797], ["In", 0.75, 0.5, 0.1797], ["P", 0.1144, 0.125, 0.1348], ["P", 0.3856, 0.375, 0.1348], ["P", 0.1144, 0.625, 0.1348], ["P", 0.3856, 0.875, 0.1348], ["P", 0.6144, 0.125, 0.1348], ["P", 0.8856, 0.375, 0.1348], ["P", 0.6144, 0.625, 0.1348], ["P", 0.8856, 0.875, 0.1348], ["Ga", 0.0057, 0.9984, 0.0909], ["In", 0.2453, 0.26, 0.0876], ["Ga", 0.0011, 0.494, 0.0894], ["In", 0.2538, 0.7478, 0.0885], ["Ga", 0.4992, 0.9976, 0.091], ["In", 0.7524, 0.2526, 0.0885], ["Ga", 0.4967, 0.4986, 0.0887], ["In", 0.7475, 0.7499, 0.0909], ["P", 0.0964, 0.3661, 0.0416], ["P", 0.3906, 0.1238, 0.0466], ["P", 0.1265, 0.8861, 0.0444], ["P", 0.3734, 0.6091, 0.0412], ["P", 0.6216, 0.3844, 0.0412], ["P", 0.8838, 0.1132, 0.0473], ["P", 0.6031, 0.8665, 0.0451], ["P", 0.8798, 0.6225, 0.0462], ["Ga", 0.9757, 0.1908, 0.9868], ["In", 0.245, 0.0283, 0.996], ["Ga", 0.9976, 0.7584, 0.0087], ["In", 0.1903, 0.5218, 0.998], ["Ga", 0.5321, 0.2241, 0.0063], ["In", 0.7617, 0.9688, 0.0053], ["Ga", 0.4892, 0.7405, 0.0008], ["In", 0.7282, 0.5414, 0.9945], ["O", 0.7959, 0.6184, 0.747], ["O", 0.1515, 0.7549, 0.6929], ["O", 0.6285, 0.1231, 0.81], ["O", 0.1796, 0.8176, 0.6127], ["O", 0.7296, 0.6681, 0.6608], ["O", 0.554, 0.5883, 0.7362], ["Ti", 0.3949, 0.3279, 0.5921], ["Nd", 0.7959, 0.7642, 0.5965], ["O", 0.1169, 0.1402, 0.4795], ["Ti", 0.5737, 0.9976, 0.8407], ["O", 0.5014, 0.8759, 0.8825], ["O", 0.1461, 0.9692, 0.7844], ["O", 0.3493, 0.9504, 0.6711], ["O", 0.1488, 0.6396, 0.4769], ["O", 0.8482, 0.0042, 0.7671], ["Ti", 0.4048, 0.6861, 0.8345], ["O", 0.1194, 0.1372, 0.967], ["O", 0.4726, 0.4568, 0.5739], ["O", 0.1964, 0.1893, 0.713], ["O", 0.143, 0.3956, 0.6836], ["Ti", 0.8573, 0.6639, 0.6918], ["O", 0.3063, 0.1483, 0.805], ["Ti", 0.7295, 0.1053, 0.9294], ["Nd", 0.1032, 0.7631, 0.7679], ["O", 0.2645, 0.3287, 0.5583], ["O", 0.6863, 0.7342, 0.5081], ["Ti", 0.2868, 0.9571, 0.8124], ["O", 0.8808, 0.7472, 0.8996], ["O", 0.4656, 0.317, 0.7982], ["O", 0.8834, 0.9428, 0.4799], ["O", 0.9316, 0.6734, 0.5501], ["O", 0.5996, 0.6659, 0.5805], ["O", 0.9202, 0.8183, 0.7084], ["O", 0.3053, 0.7368, 0.8858], ["O", 0.9435, 0.2907, 0.7283], ["O", 0.5322, 0.7407, 0.8067], ["Nd", 0.0257, 0.1038, 0.7431], ["O", 0.2975, 0.798, 0.8027], ["O", 0.4475, 0.2753, 0.959], ["Ti", 0.2898, 0.3235, 0.6923], ["Nd", 0.0971, 0.0873, 0.8924], ["O", 0.7426, 0.4831, 0.5359], ["Nd", 0.64, 0.3004, 0.8448], ["O", 0.5892, 0.6459, 0.9673], ["O", 0.3388, 0.4068, 0.7378], ["O", 0.6937, 0.4063, 0.6397], ["Ti", 0.506, 0.4386, 0.7562], ["O", 0.0232, 0.4523, 0.5014], ["Nd", 0.7484, 0.2845, 0.6931], ["O", 0.3847, 0.5512, 0.8008], ["O", 0.1584, 0.6108, 0.8246], ["Ti", 0.9082, 0.8891, 0.9208], ["O", 0.7275, 0.9415, 0.9265], ["Ti", 0.01, 0.3816, 0.8364], ["O", 0.5055, 0.5613, 0.494], ["Ti", 0.229, 0.5125, 0.789], ["O", 0.3663, 0.678, 0.6448], ["Ti", 0.2382, 0.0791, 0.6696], ["O", 0.01, 0.2299, 0.8402], ["Nd", 0.533, 0.0583, 0.6378], ["O", 0.5583, 0.1122, 0.8898], ["O", 0.4009, 0.9036, 0.4692], ["O", 0.9055, 0.1366, 0.5878], ["Ti", 0.8376, 0.0419, 0.6309], ["O", 0.0678, 0.8875, 0.9218], ["O", 0.2064, 0.1358, 0.6191], ["O", 0.4554, 0.9782, 0.8021], ["O", 0.8844, 0.0865, 0.948], ["O", 0.0129, 0.4481, 0.8898], ["Nd", 0.7537, 0.3045, 0.5766], ["O", 0.926, 0.3286, 0.961], ["Ti", 0.6448, 0.6971, 0.7669], ["Nd", 0.5493, 0.5491, 0.6428], ["O", 0.9689, 0.4642, 0.7843], ["O", 0.9408, 0.7981, 0.8093], ["O", 0.7608, 0.9571, 0.5676], ["Ti", 0.8639, 0.3876, 0.9139], ["O", 0.6776, 0.4183, 0.781], ["O", 0.7255, 0.6309, 0.8211], ["Ti", 0.3647, 0.8734, 0.9103], ["O", 0.9154, 0.9906, 0.8667], ["O", 0.9415, 0.9114, 0.6218], ["Ti", 0.3311, 0.8286, 0.6325], ["O", 0.5539, 0.3377, 0.7173], ["Nd", 0.1665, 0.5874, 0.6502], ["O", 0.35, 0.0412, 0.9388], ["Nd", 0.0943, 0.1983, 0.5598], ["O", 0.3103, 0.7456, 0.524], ["Ti", 0.7515, 0.9647, 0.7147], ["O", 0.2741, 0.2104, 0.885], ["O", 0.762, 0.4997, 0.931], ["O", 0.3889, 0.1777, 0.6807], ["Ti", 0.3252, 0.2806, 0.8341], ["O", 0.8851, 0.8476, 0.9808], ["O", 0.3451, 0.3926, 0.4685], ["Nd", 0.4737, 0.1438, 0.7538], ["O", 0.2528, 0.5205, 0.9363], ["Nd", 0.1076, 0.6618, 0.9008], ["O", 0.3897, 0.8192, 0.9642], ["O", 0.6007, 0.0648, 0.4779], ["O", 0.7011, 0.8956, 0.8369], ["Nd", 0.4954, 0.8422, 0.5287], ["O", 0.9676, 0.6898, 0.6445], ["O", 0.3579, 0.4002, 0.6458], ["O", 0.1339, 0.5708, 0.5731], ["Nd", 0.2975, 0.5235, 0.524], ["O", 0.7204, 0.9318, 0.6558], ["O", 0.0273, 0.9936, 0.5405], ["Ti", 0.0358, 0.8436, 0.6657], ["O", 0.8723, 0.0775, 0.6869], ["O", 0.6512, 0.132, 0.9793], ["O", 0.4994, 0.608, 0.8755], ["Nd", 0.6705, 0.7286, 0.8877], ["Nd", 0.1052, 0.792, 0.5447], ["O", 0.1464, 0.5542, 0.7419], ["O", 0.7631, 0.252, 0.9029], ["O", 0.1925, 0.3734, 0.8183], ["Ti", 0.8685, 0.0305, 0.5346], ["Ti", 0.9882, 0.5164, 0.552], ["O", 0.7146, 0.1625, 0.6327], ["Ti", 0.416, 0.1783, 0.9144], ["O", 0.6404, 0.0816, 0.7145], ["O", 0.9274, 0.5092, 0.6924], ["O", 0.8334, 0.4111, 0.8455], ["Ti", 0.8562, 0.9236, 0.8185], ["O", 0.084, 0.6595, 0.9748], ["O", 0.4503, 0.3277, 0.878], ["O", 0.1052, 0.9882, 0.6858], ["O", 0.4945, 0.2059, 0.5901], ["Ti", 0.0223, 0.4287, 0.7249], ["O", 0.6766, 0.8347, 0.7401], ["O", 0.2608, 0.9638, 0.868], ["O", 0.4417, 0.8928, 0.5965], ["Ti", 0.6308, 0.5884, 0.5301], ["Nd", 0.4412, 0.491, 0.9301], ["O", 0.9509, 0.3864, 0.5819], ["Ti", 0.8023, 0.5106, 0.7961], ["O", 0.8169, 0.1762, 0.5136]]}, "structure_after_r2scan": {"lattice_angstrom": [[11.355, 0.0, 0.0], [0.0, 11.355, 0.0], [0.0, 0.0, 31.592]], "sites_fractional": [["Ga", 0.0158, 0.0247, 0.4507], ["In", 0.2353, 0.2477, 0.4481], ["Ga", 0.0463, 0.5355, 0.4521], ["In", 0.278, 0.763, 0.4543], ["Ga", 0.4988, 0.9978, 0.4421], ["In", 0.7239, 0.1857, 0.4572], ["Ga", 0.4699, 0.4728, 0.4442], ["In", 0.7776, 0.7911, 0.4533], ["P", 0.1108, 0.3827, 0.4037], ["P", 0.3816, 0.131, 0.4039], ["P", 0.1225, 0.8788, 0.4105], ["P", 0.3888, 0.6289, 0.4032], ["P", 0.6195, 0.3589, 0.4117], ["P", 0.8881, 0.1333, 0.4049], ["P", 0.6221, 0.8706, 0.4022], ["P", 0.8939, 0.6353, 0.4119], ["Ga", 0.9986, 0.256, 0.3592], ["In", 0.2493, 0.0, 0.3603], ["Ga", 0.0043, 0.7544, 0.3622], ["In", 0.2513, 0.5021, 0.3593], ["Ga", 0.5019, 0.2518, 0.3602], ["In", 0.7554, 0.0035, 0.3593], ["Ga", 0.5043, 0.7494, 0.3584], ["In", 0.7522, 0.4999, 0.3652], ["P", 0.1144, 0.125, 0.3145], ["P", 0.3856, 0.375, 0.3145], ["P", 0.1144, 0.625, 0.3145], ["P", 0.3856, 0.875, 0.3145], ["P", 0.6144, 0.125, 0.3145], ["P", 0.8856, 0.375, 0.3145], ["P", 0.6144, 0.625, 0.3145], ["P", 0.8856, 0.875, 0.3145], ["Ga", 0.0, 0.0, 0.2696], ["In", 0.25, 0.25, 0.2696], ["Ga", 0.0, 0.5, 0.2696], ["In", 0.25, 0.75, 0.2696], ["Ga", 0.5, 0.0, 0.2696], ["In", 0.75, 0.25, 0.2696], ["Ga", 0.5, 0.5, 0.2696], ["In", 0.75, 0.75, 0.2696], ["P", 0.1144, 0.375, 0.2246], ["P", 0.3856, 0.125, 0.2246], ["P", 0.1144, 0.875, 0.2246], ["P", 0.3856, 0.625, 0.2246], ["P", 0.6144, 0.375, 0.2246], ["P", 0.8856, 0.125, 0.2246], ["P", 0.6144, 0.875, 0.2246], ["P", 0.8856, 0.625, 0.2246], ["Ga", 0.0, 0.25, 0.1797], ["In", 0.25, 0.0, 0.1797], ["Ga", 0.0, 0.75, 0.1797], ["In", 0.25, 0.5, 0.1797], ["Ga", 0.5, 0.25, 0.1797], ["In", 0.75, 0.0, 0.1797], ["Ga", 0.5, 0.75, 0.1797], ["In", 0.75, 0.5, 0.1797], ["P", 0.1144, 0.125, 0.1348], ["P", 0.3856, 0.375, 0.1348], ["P", 0.1144, 0.625, 0.1348], ["P", 0.3856, 0.875, 0.1348], ["P", 0.6144, 0.125, 0.1348], ["P", 0.8856, 0.375, 0.1348], ["P", 0.6144, 0.625, 0.1348], ["P", 0.8856, 0.875, 0.1348], ["Ga", 0.0057, 0.9982, 0.0905], ["In", 0.2448, 0.2598, 0.087], ["Ga", 0.0004, 0.4934, 0.0882], ["In", 0.2517, 0.7489, 0.0882], ["Ga", 0.4987, 0.9966, 0.09], ["In", 0.7507, 0.2539, 0.0884], ["Ga", 0.4954, 0.4984, 0.0881], ["In", 0.7461, 0.7499, 0.09], ["P", 0.0954, 0.3649, 0.0401], ["P", 0.3871, 0.1214, 0.0453], ["P", 0.1219, 0.8836, 0.0428], ["P", 0.37, 0.6091, 0.0407], ["P", 0.6181, 0.3812, 0.0402], ["P", 0.8845, 0.1155, 0.047], ["P", 0.6004, 0.8636, 0.043], ["P", 0.8752, 0.62, 0.0447], ["Ga", 0.9719, 0.1864, 0.9846], ["In", 0.243, 0.0238, 0.9942], ["Ga", 0.9918, 0.7556, 0.0064], ["In", 0.1895, 0.522, 0.9958], ["Ga", 0.5288, 0.2202, 0.0042], ["In", 0.7628, 0.9698, 0.0064], ["Ga", 0.4832, 0.7372, 0.9978], ["In", 0.7199, 0.5397, 0.9929], ["O", 0.7847, 0.6054, 0.7469], ["O", 0.1579, 0.7418, 0.6935], ["O", 0.6239, 0.1164, 0.8074], ["O", 0.1825, 0.7964, 0.6127], ["O", 0.728, 0.6486, 0.6586], ["O", 0.5442, 0.5747, 0.7334], ["Ti", 0.3751, 0.3122, 0.5924], ["Nd", 0.7995, 0.742, 0.5969], ["O", 0.1141, 0.1344, 0.4808], ["Ti", 0.5649, 0.9913, 0.8377], ["O", 0.492, 0.8698, 0.8797], ["O", 0.1326, 0.9603, 0.7797], ["O", 0.347, 0.9366, 0.6688], ["O", 0.1465, 0.6423, 0.4791], ["O", 0.8362, 0.9903, 0.7635], ["Ti", 0.3927, 0.6788, 0.8323], ["O", 0.1125, 0.127, 0.9643], ["O", 0.4502, 0.4453, 0.5754], ["O", 0.1769, 0.1739, 0.708], ["O", 0.1272, 0.3854, 0.6838], ["Ti", 0.8524, 0.6397, 0.6919], ["O", 0.2943, 0.1418, 0.7993], ["Ti", 0.7249, 0.0978, 0.9277], ["Nd", 0.097, 0.7526, 0.767], ["O", 0.253, 0.3128, 0.5546], ["O", 0.6919, 0.7172, 0.5061], ["Ti", 0.2737, 0.9523, 0.8083], ["O", 0.8656, 0.7383, 0.8977], ["O", 0.4564, 0.3067, 0.7971], ["O", 0.8799, 0.9365, 0.477], ["O", 0.9351, 0.648, 0.5527], ["O", 0.6076, 0.6425, 0.5784], ["O", 0.9248, 0.792, 0.709], ["O", 0.293, 0.7353, 0.8829], ["O", 0.9304, 0.2664, 0.7265], ["O", 0.5192, 0.7308, 0.8032], ["Nd", 0.0111, 0.0786, 0.735], ["O", 0.286, 0.7929, 0.7998], ["O", 0.4449, 0.2731, 0.9568], ["Ti", 0.2739, 0.3069, 0.692], ["Nd", 0.0913, 0.0749, 0.8925], ["O", 0.7298, 0.4472, 0.5307], ["Nd", 0.6274, 0.2891, 0.844], ["O", 0.5788, 0.6391, 0.9636], ["O", 0.331, 0.3905, 0.736], ["O", 0.6891, 0.3845, 0.6352], ["Ti", 0.4998, 0.4267, 0.7543], ["O", 0.041, 0.4472, 0.5021], ["Nd", 0.7404, 0.2621, 0.6884], ["O", 0.3684, 0.545, 0.7985], ["O", 0.1434, 0.605, 0.8226], ["Ti", 0.8969, 0.8793, 0.9178], ["O", 0.7199, 0.9359, 0.9194], ["Ti", 0.0027, 0.3799, 0.8385], ["O", 0.5011, 0.559, 0.4953], ["Ti", 0.2133, 0.505, 0.7874], ["O", 0.3721, 0.6601, 0.6446], ["Ti", 0.2317, 0.0627, 0.6675], ["O", 0.0008, 0.2335, 0.8531], ["Nd", 0.5222, 0.0455, 0.6377], ["O", 0.5427, 0.1077, 0.8857], ["O", 0.4073, 0.8928, 0.473], ["O", 0.9081, 0.1122, 0.5871], ["Ti", 0.8287, 0.0178, 0.6274], ["O", 0.0585, 0.8735, 0.9177], ["O", 0.207, 0.1215, 0.6166], ["O", 0.4462, 0.9739, 0.7994], ["O", 0.8761, 0.0792, 0.9477], ["O", 0.9983, 0.4627, 0.8881], ["Nd", 0.7686, 0.2843, 0.5753], ["O", 0.922, 0.3206, 0.9571], ["Ti", 0.6345, 0.6849, 0.7649], ["Nd", 0.5501, 0.5304, 0.638], ["O", 0.9526, 0.4458, 0.7835], ["O", 0.9328, 0.7889, 0.8064], ["O", 0.7655, 0.9313, 0.5661], ["Ti", 0.8525, 0.3817, 0.9118], ["O", 0.6583, 0.4168, 0.7845], ["O", 0.7162, 0.6293, 0.8208], ["Ti", 0.3548, 0.8698, 0.9077], ["O", 0.9102, 0.9832, 0.8637], ["O", 0.9347, 0.8837, 0.6223], ["Ti", 0.3344, 0.8111, 0.6317], ["O", 0.557, 0.3227, 0.7176], ["Nd", 0.179, 0.5715, 0.6533], ["O", 0.3391, 0.0374, 0.9355], ["Nd", 0.092, 0.1767, 0.558], ["O", 0.3109, 0.7292, 0.5268], ["Ti", 0.7357, 0.9523, 0.7119], ["O", 0.2661, 0.2, 0.8809], ["O", 0.7499, 0.4896, 0.9303], ["O", 0.3792, 0.1626, 0.683], ["Ti", 0.3136, 0.2709, 0.8307], ["O", 0.8781, 0.8454, 0.9786], ["O", 0.3423, 0.3924, 0.4677], ["Nd", 0.4689, 0.14, 0.7529], ["O", 0.2505, 0.522, 0.9338], ["Nd", 0.1007, 0.6597, 0.9], ["O", 0.383, 0.8171, 0.9616], ["O", 0.6028, 0.0665, 0.478], ["O", 0.6908, 0.8859, 0.8326], ["Nd", 0.4949, 0.8095, 0.5305], ["O", 0.9723, 0.6598, 0.6467], ["O", 0.3371, 0.387, 0.6456], ["O", 0.1444, 0.553, 0.5766], ["Nd", 0.298, 0.5101, 0.5253], ["O", 0.7087, 0.9129, 0.6536], ["O", 0.0294, 0.9687, 0.5383], ["Ti", 0.0355, 0.8164, 0.6656], ["O", 0.8591, 0.0586, 0.6837], ["O", 0.645, 0.1222, 0.9777], ["O", 0.4885, 0.6037, 0.8733], ["Nd", 0.6569, 0.7282, 0.8843], ["Nd", 0.1073, 0.7707, 0.5462], ["O", 0.1284, 0.5434, 0.7402], ["O", 0.7487, 0.2448, 0.9017], ["O", 0.179, 0.365, 0.8168], ["Ti", 0.8699, 0.01, 0.5328], ["Ti", 0.0039, 0.4972, 0.5543], ["O", 0.7086, 0.1411, 0.6272], ["Ti", 0.4086, 0.1763, 0.9118], ["O", 0.6251, 0.0692, 0.7101], ["O", 0.896, 0.477, 0.6925], ["O", 0.8196, 0.4028, 0.8461], ["Ti", 0.8482, 0.9137, 0.8159], ["O", 0.0789, 0.6565, 0.9729], ["O", 0.44, 0.3245, 0.8766], ["O", 0.0989, 0.9698, 0.6813], ["O", 0.4737, 0.1911, 0.5922], ["Ti", 0.0027, 0.4083, 0.7242], ["O", 0.666, 0.82, 0.7367], ["O", 0.2487, 0.9598, 0.864], ["O", 0.4471, 0.8772, 0.5962], ["Ti", 0.638, 0.5707, 0.5267], ["Nd", 0.4373, 0.4844, 0.9274], ["O", 0.9602, 0.3584, 0.5788], ["Ti", 0.7889, 0.5026, 0.7979], ["O", 0.8204, 0.1607, 0.5141]]}, "definitions": "The barrier for holes is the channel's valence edge less the insulator's, and that for electrons is the insulator's conduction edge less the channel's. By our own rule, the glass's valence edge passes over one filled level for every 20 anions, which in oxides usually puts it 0.2 to 0.7 eV under the highest, and with nitrogen can put it further. Its conduction edge passes over up to as many empty levels that are spread over fewer than ten atoms.", "run_times": ["r²SCAN and HSE06 on the channel's crystal in our DFT code (8 atoms): 85 s on 16 vCPUs (Intel Xeon).", "melt, quench and vibrations of the glass with PET-MAD, 6 runs (98 atoms): 1,600 to 2,170 s each on 4 vCPUs (AMD EPYC).", "r²SCAN relaxation of the glass in our DFT code, 6 runs (98 atoms): 562 to 1,121 s each on 16 vCPUs (Intel Xeon).", "levels of the glass in our DFT code, once with HSE06 and twice with dielectric-dependent PBE0, 6 runs (98 atoms): 408 to 662 s each on 16 vCPUs (Intel Xeon).", "melt and quench of the insulator on the channel with PET-MAD, 10 runs (226 atoms): 522 to 1,366 s each on 16 vCPUs (AMD EPYC, Intel Xeon).", "r²SCAN relaxation of the stack in our DFT code, 10 runs (226 atoms): 330 to 969 s each on 16 vCPUs (AMD EPYC, Intel Xeon)."]}